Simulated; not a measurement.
{"formula": "KBi3O4I2", "space_group": "Amm2", "property": "effective masses", "method": {"name": "r²SCAN without spin–orbit coupling or phonons, as the bare bands' conductivity masses, averaged over each edge's carriers at 300 K", "program": "The DFT code and BoltzTraP2 26.3.1", "known_error": "Without spin–orbit coupling, masses in compounds of Tl, Pb, Bi, Po or At can be far off, and in our tests on two lead chalcogenides were about four times the measured ones or more."}, "notes": ["A carrier's mass is the harmonic mean over directions.", "The distance to the next band is the least at one k-point, among the states within 0.1 eV of the edge.", "Spin–orbit coupling on its heavy atoms can change the masses markedly.", "Values are capped at 50 mₑ. A heavier mass is only rough, and the interpolation's noise can make it far too light.", "Coordinates of k are in the reciprocal axes of the conventional cell.", "The remaining notes are on the crystal's structure and ground state.", "With spin–orbit coupling a gap in r²SCAN is usually too narrow, so it needn't be nearer the real one than the gap without."], "caution": "The crystal's structure or ground state is in some doubt; see the notes after the results.", "values": {"electron_mass_mₑ": 0.57, "electron_masses_by_direction_mₑ": {"along a": 0.41, "along b": 0.41, "along c": 3.2}, "electron_density_of_states_mass_mₑ": 0.75, "effective_density_of_conduction_states_at_300_K_per_cm3": 1.6e+19, "conduction_bottom_at": "zone-boundary point k = (0, 0, 1)", "distance_to_the_next_conduction_band_eV": 0.53, "hole_mass_mₑ": 1.1, "hole_masses_by_direction_mₑ": {"along b": 0.73, "along a": 0.77, "along c": "over 50"}, "hole_density_of_states_mass_mₑ": 2.8, "effective_density_of_valence_states_at_300_K_per_cm3": 1.2e+20, "valence_top_at": "zone-boundary point k = (0.5, 0.5, 0.5)", "distance_to_the_next_valence_band_eV": 0.06}, "structure": {"cell": {"a": 5.727, "b": 5.721, "c": 13.949}, "sites": [["K", "2a", 0, 0, 0], ["Bi", "2a", 0, 0, 0.3078], ["Bi", "2b", 0.5, 0, 0.4611], ["Bi", "2b", 0.5, 0, 0.8076], ["O", "8f", 0.2631, 0.2363, 0.382], ["I", "2a", 0, 0, 0.6543], ["I", "2b", 0.5, 0, 0.1405]], "relaxed_in": "r²SCAN", "starting_structure": "a calculated one, made by putting other elements into a structure from the Materials Project or the Crystallography Open Database and relaxing it with the learned potential PET-OMat"}, "ground_state": {"method": "r²SCAN", "program": "dft", "energy_above_hull_meV_per_atom": 17, "magnetic_order": "none"}, "notes_on_the_results": {"notes": ["Holes, whose edge lies at the zone-boundary point k = (0.5, 0.5, 0.5): 0.73 mₑ along b, 0.77 along a and 370 along c, with a harmonic mean of 1.13. Their density-of-states mass, with all bands and valleys, is 2.79 mₑ. At the edge's own wavevector, the next band lies 0.08 eV lower. Among the states within 0.1 eV of the edge, that vertical distance falls to about 0.06 eV.", "The remaining notes are on the crystal's structure and ground state.", "Another structure of this formula, one built by analogy with a form of LiBi₃O₄I₂, in space group Cmcm, lies 6 meV per atom below the crystal.", "Without spin–orbit coupling, a wide gap in r²SCAN of an oxide of Bi is typically within about 10% of the measured edge of absorption."]}, "run_times": {"this_property": ["r²SCAN single point with band energies, 2 runs (10 atoms, 36 k-points): 14 s (bands at 1 k-point) and 20 s (bands at 50 k-points) on 4 vCPUs (Intel Xeon).", "r²SCAN single point with band energies, 5 runs (10 atoms, 36 k-points): from 16 s (bands at 320 k-points) to 52 s (bands at 252 k-points) on 16 vCPUs (Intel Xeon), summing to 2.5 min.", "BoltzTraP2, band interpolation and Boltzmann transport (10 atoms, 4 bands, 796 irreducible k-points): 24 s on 4 vCPUs (AMD EPYC).", "Together these used 44 vCPU-minutes."]}}